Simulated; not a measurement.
{"formula": "MoTe2", "space_group": "P-6m2", "property": "effective masses", "method": {"name": "r²SCAN+rVV10 without spin–orbit coupling or phonons, as the bare bands' conductivity masses, averaged over each edge's carriers at 300 K", "program": "The DFT code and BoltzTraP2 26.3.1", "known_error": "In our tests against HSE06 with spin–orbit coupling, r²SCAN's mean masses were 8% off for the electrons of 12 semiconductors and 13% off for the holes of nine, which were mostly too light."}, "notes": ["A carrier's mass is the harmonic mean over directions.", "The distance to the next band is the least at one k-point, among the states within 0.1 eV of the edge.", "A density-of-states mass gives the effective density of states at 300 K, and can lie under the conductivity mass where a band isn't parabolic.", "Spin–orbit coupling on its heavy atoms can change the masses markedly.", "Coordinates of k are in the reciprocal axes of the conventional cell.", "The remaining notes are on the crystal's structure and ground state.", "Without spin–orbit coupling, a narrow gap in r²SCAN+rVV10 of a compound of Sb, Te, Hg or Tl can be too wide as well as too narrow."], "caution": "Some of these results are doubtful; see the notes after them.", "values": {"electron_mass_mₑ": 0.7, "electron_masses_by_direction_mₑ": {"in the ab plane": 0.68, "along c": 0.75}, "electron_density_of_states_mass_mₑ": 2.5, "effective_density_of_conduction_states_at_300_K_per_cm3": 1e+20, "conduction_bottom_at": "near k = (0.2, 0.2, 0)", "distance_to_the_next_conduction_band_eV": 0.01, "hole_mass_mₑ": 2.0, "hole_masses_by_direction_mₑ": {"in the ab plane": 1.4, "along c": 19}, "hole_density_of_states_mass_mₑ": 1.6, "effective_density_of_valence_states_at_300_K_per_cm3": 5e+19, "valence_top_at": "Γ", "distance_to_the_next_valence_band_eV": 0.06}, "structure": {"cell": {"a": 3.547, "c": 28.715}, "sites": [["Mo", "1a", 0, 0, 0], ["Mo", "1d", "1/3", "2/3", 0.5], ["Mo", "2g", 0, 0, 0.2523], ["Te", "2g", 0, 0, 0.4376], ["Te", "2h", "1/3", "2/3", 0.0624], ["Te", "2i", "2/3", "1/3", 0.1899], ["Te", "2i", "2/3", "1/3", 0.3147]], "relaxed_in": "r²SCAN+rVV10", "starting_structure": "a calculated one from the Open Quantum Materials Database"}, "ground_state": {"method": "r²SCAN+rVV10", "program": "dft", "energy_above_hull_meV_per_atom": 8, "magnetic_order": "none"}, "notes_on_the_results": {"notes": ["With spin–orbit coupling the valence top is at a point near k = (0.33, 0.33, 0.17), so the holes' masses may differ from these.", "The remaining notes are on the crystal's structure and ground state.", "The crystal lies 8 meV per atom above another structure of this formula, a measured one (COD 9009147) in space group P6_3/mmc."]}, "run_times": {"this_property": ["r²SCAN+rVV10 single point with band energies, 6 runs (12 atoms, 162 k-points): from 9 s (bands at 38 k-points) to 41 s (bands at 320 k-points) on 16 vCPUs (AMD EPYC), summing to 2.6 min.", "BoltzTraP2, band interpolation and Boltzmann transport (12 atoms, 8 bands, 503 irreducible k-points): 34 s on 4 vCPUs (Intel Xeon).", "Together these used 44 vCPU-minutes."]}}